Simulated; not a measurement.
{"title": "Dissociative adsorption, on bare α-Al₂O₃(0001): WF₆ dissociates at its bond to F", "sort": "dissociative adsorption", "process": "Steps of this sort occur in chemical vapour and atomic layer deposition. These molecules and this surface are one of many combinations that were calculated for comparison, and need not be a working process.", "equation": "WF₆ → WF₅* + F*", "notation": "A star marks what is bound to the surface.", "surface": "bare α-Al₂O₃(0001)", "molecules": ["WF₆, tungsten hexafluoride"], "series": [{"series": "on several surfaces: WF₆ dissociates at its bond to F", "what_changes": "the surface", "here": "bare α-Al₂O₃(0001)"}, {"series": "on bare α-Al₂O₃(0001): MF₆ dissociates at its bond to F", "what_changes": "the central atom M", "here": "W"}, {"series": "on bare α-Al₂O₃(0001): WF₆ loses one F after another, the first as it arrives from the gas", "what_changes": "the number of ligands already lost", "here": 0}], "method": {"slab": "The slab was cut from the bulk crystal, with 4 Al–O₃–Al layers, of which the lowest is held. Its back is bare and relaxed. The cell has r²SCAN+rVV10's own lattice constants. For this record DFT relaxed all but the 35 held atoms of the slab's 140 (Al₅₆O₈₄), in a periodic cell of 12.58 by 12.58 Å at 120° (1.37 nm²) that is 27.5 Å high. Any DFT that went into making the slab beforehand, as for its lattice constants, was done in our DFT code, another plane-wave PAW code.", "dft": "Plane-wave PAW DFT in VASP 6.6.1, with a cutoff of 500 eV, the Γ point alone, Gaussian smearing of 0.01 eV and a dipole correction. Each gas is one molecule in a box, at the same cutoff. The PAW datasets are VASP's Al, F_GW_new, O_GW_new and W_sv_GW, whose projectors are applied in real space on slabs. Structures were converged on r²SCAN+rVV10's own forces, to 0.03 eV/Å unless a doubt says otherwise, by our optimiser, in which a learned potential only chooses the next point, or for some of this step's minima by a preconditioned L-BFGS on DFT's forces alone. Each energy is then a single point from a fresh start, with its total moment held at a whole number. Where a closed shell on a slab had orbitals that polarise easily, or a narrow gap, a start with opposed moments was tried too, and a triplet if that won, if the gap was narrow or, in r²SCAN+rVV10, if one atom had filled and empty levels close together. A molecule with a small gap was tried at other total moments. Other methods began from r²SCAN+rVV10's moments, and on a slab kept an open shell's total. The lowest state is given, and that search can miss a lower one. The values in HSE06-D3(BJ), rev-vdW-DF2 and RPBE are such single points on r²SCAN+rVV10's structures, and not those methods' own minima or saddles. RPBE has no dispersion term, so can put a state that dispersion binds, as it does a large adsorbed molecule, far too high. Short launches in RPBE start each run, seed its spins, and print the charges of r²SCAN+rVV10's orbitals, which they then hold still. Their energies and forces, of which VASP can warn, aren't used.", "search": "Paths were searched with the potential PET-MAD (PET-MAD-S 1.6, learned from r²SCAN without spin), with D3(BJ) added. From 6 choices of reacting atoms it relaxed 192 poses with the bonds half made, tried to climb from 30 of them to saddles, and drove the bonds from 20 other starts, and found 11 paths, repeats included. The choices were of these sorts: with the molecule's W brought to an O atom bonded to three Al, and its F to an Al atom bonded to three O, across the bond between those; with the molecule's W brought to an O atom bonded to three Al, and its F to an Al atom bonded to three O. A second learned potential made 146 further searches for saddles and relaxed 200 poses of the adsorbed gas. 7 of the lowest paths were then tried in DFT. The record gives one that runs downhill from the gas if there is one, and otherwise the lowest, preferring those without side reactions. Each saddle has a negative curvature in DFT, and was followed down on both sides. A lower path, or another reaction altogether, may exist. Any barrier between the gas and the path's start wasn't searched for in DFT.", "zero_point_terms": "They are harmonic, from the vibrations of 13 atoms at and around the reacting bonds, with all the others held. Each is for r²SCAN+rVV10's own states, and needn't suit a method whose value is between others. DFT's are from central differences of 0.03 Å, which soften the turning of an X–H, so that a free H₂'s or HF's reads up to about 200i cm⁻¹. "}, "known_errors": ["This sort of step missed our check against measurements. Against 2 measured activation energies of water's and methanol's sticking on Si(001), with zero-point terms added, r²SCAN+rVV10 was off by 0.45 eV on average (123% of their mean size), and too low in each. On the same structures the error was 0.27 eV (74%) in HSE06-D3(BJ), 0.33 eV (92%) in rev-vdW-DF2, 0.15 eV (40%) in RPBE. An apparent activation energy of sticking is only a rough measure of the saddle's energy from the gas. No precursor was checked. These checks, and any counts of repeated searches, are from calculations in our DFT code, another code. On our DFT code's structures for 81 cases, VASP's barriers and energies differed from that code's by a mean 0.016 eV in r²SCAN+rVV10 (1.4% of their mean size), by 0.009 eV or less in HSE06-D3(BJ) and RPBE (under 1%), and by 0.031 eV in rev-vdW-DF2 (3%). In the 38 quickest of 64 cases that were repeated whole, r²SCAN+rVV10's values differed by a median 0.013 eV (1%). But three of those searches ended with another path or site, and had values up to fourfold, or 1.5 eV, apart.", "In 97 random steps of this kind, searched with one potential, a second search with twice the tries found a path more than 0.1 eV lower, or one with no barrier, in 16, where barriers averaged 0.9 eV. Three slower ones hadn't ended, and neither search can find a mechanism that wasn't among its routes.", "In our DFT code, a finer k-mesh moved barriers and reaction energies by under 0.01 eV on average (under 1%), and by 0.17 eV at most.", "Energies are electronic ones, extrapolated to no smearing, with no zero-point, thermal or entropy terms and no spin–orbit coupling. They hold for this slab and coverage, and the slab's size wasn't varied for this case."], "doubts": ["Some of these results are doubtful; see the notes after them."], "reacting_bonds": {"site_and_mechanism": "with the molecule's W brought to an O atom bonded to three Al, and its F to an Al atom bonded to three O, across the bond between those", "bonds_to_form": ["W141–O125", "F142–Al138"], "bonds_to_break": ["W141–F142"], "bonds_free_to_break_or_stay": ["O125–Al138"]}, "outcome": "One saddle was found on the path.", "values": [{"quantity": "barrier", "definition": "The energy of the saddle less that of the path's start.", "eV": {"r²SCAN+rVV10": 0.05, "HSE06-D3(BJ)": 0.03, "rev-vdW-DF2": -0.03, "RPBE": -0.24}, "agreement": "The slab's 3 methods with dispersion lie on both sides of zero, and span 0.08 eV. RPBE, without dispersion, has the opposite sign to r²SCAN+rVV10.", "zero_point_term_to_add_eV": {"r²SCAN+rVV10": -0.02}}, {"quantity": "saddle's energy from the gas", "definition": "The energy of the saddle less that of the reactants apart. It's negative where the saddle lies below the gas's level.", "eV": {"r²SCAN+rVV10": -2.09, "HSE06-D3(BJ)": -1.94, "rev-vdW-DF2": -1.87, "RPBE": -1.08}, "agreement": "The slab's 3 methods with dispersion agree on the sign, and span 0.22 eV, or 11% of r²SCAN+rVV10's value. RPBE, without dispersion, has the same sign as r²SCAN+rVV10.", "zero_point_term_to_add_eV": {"r²SCAN+rVV10": 0.01}}, {"quantity": "reverse barrier", "definition": "The energy of the saddle less that of the path's end.", "eV": {"r²SCAN+rVV10": 0.27, "HSE06-D3(BJ)": 0.45, "rev-vdW-DF2": 0.37, "RPBE": 0.77}, "agreement": "The slab's 3 methods with dispersion span 0.18 eV, or 67% of r²SCAN+rVV10's value.", "zero_point_term_to_add_eV": {"r²SCAN+rVV10": 0.0}}, {"quantity": "largest rise", "definition": "Each method's own largest rise from one state to a later one, between the reactants and the products, among the states that it calculated. In r²SCAN+rVV10 it's from the path's start to the saddle.", "eV": {"r²SCAN+rVV10": 0.05, "HSE06-D3(BJ)": 0.03, "rev-vdW-DF2": 0.0, "RPBE": 0.0}, "agreement": "The slab's 3 methods with dispersion span 0.05 eV.", "zero_point_term_to_add_eV": {"r²SCAN+rVV10": -0.02}}, {"quantity": "adsorption energy", "definition": "The energy of the path's start less that of the reactants apart. It's negative where the gas binds. The value includes a change of the surface's own, in which Al104–O125 parted. Only places near the reacting sites were searched.", "eV": {"r²SCAN+rVV10": -2.14, "HSE06-D3(BJ)": -1.96, "rev-vdW-DF2": -1.84, "RPBE": -0.84}, "agreement": "The slab's 3 methods with dispersion agree on the sign, and span 0.30 eV, or 14% of r²SCAN+rVV10's value. RPBE, without dispersion, has the same sign as r²SCAN+rVV10.", "zero_point_term_to_add_eV": {"r²SCAN+rVV10": 0.03}}, {"quantity": "reaction energy", "definition": "The energy of the path's end less that of the reactants apart. It's negative where the step releases energy. The product is the minimum in which this path ends, and may not be the lowest.", "eV": {"r²SCAN+rVV10": -2.36, "HSE06-D3(BJ)": -2.39, "rev-vdW-DF2": -2.24, "RPBE": -1.85}, "agreement": "The slab's 3 methods with dispersion agree on the sign, and span 0.15 eV, or 6% of r²SCAN+rVV10's value. RPBE, without dispersion, has the same sign as r²SCAN+rVV10.", "zero_point_term_to_add_eV": {"r²SCAN+rVV10": 0.01}}, {"quantity": "reaction energy to the lowest product found", "definition": "The same equation's energy, to the lowest product of a separate search over sites and conformers, which a learned potential proposed and DFT relaxed. No path to that product was calculated. This case's series take this value. Its route or site, before it relaxed: with the molecule's W brought to an O atom bonded to three Al, and its F to an Al atom bonded to three O. In it O125 is bonded to Al138, Al111, Al104 and W141; Al134 is bonded to F143, O113, O121, F145 and O128; W141 is bonded to O132, F142, F147, F145, O118, F146, F144 and O125; F143 is bonded to Al134. It's the lower of the two in r²SCAN+rVV10, but in RPBE the product of the plain reaction energy lies lower.", "eV": {"r²SCAN+rVV10": -3.53, "HSE06-D3(BJ)": -3.27, "rev-vdW-DF2": -3.13, "RPBE": -1.61}, "agreement": "The slab's 3 methods with dispersion agree on the sign, and span 0.40 eV, or 11% of r²SCAN+rVV10's value. RPBE, without dispersion, has the same sign as r²SCAN+rVV10."}], "rate_constants": {"about": "log₁₀ of rates in s⁻¹ over one saddle at one site, by harmonic transition-state theory. Each takes its method's energies, and r²SCAN+rVV10's quantum vibrations of the atoms that the zero-point terms cover, with those under 50 cm⁻¹ raised to that. The spread is that of the methods with dispersion. It isn't the whole error, since tunnelling, other paths, anharmonic motion and the other atoms' entropy are left out. None is given where a barrier is too low for the theory, or from a molecule that the method binds by under 3kT. They haven't been checked against measurements, and aren't rates of growth or etching.", "tables": [{"of": "Backwards from the path's end over the saddle.", "rates": [{"celsius": 100, "log10_per_second": {"r²SCAN+rVV10": 8.3, "HSE06-D3(BJ)": 5.8, "rev-vdW-DF2": 6.9, "RPBE": 1.5}, "spread_in_decades": 2.5}, {"celsius": 200, "log10_per_second": {"r²SCAN+rVV10": 9.0, "HSE06-D3(BJ)": 7.1, "rev-vdW-DF2": 7.9, "RPBE": 3.7}, "spread_in_decades": 1.9}, {"celsius": 300, "log10_per_second": {"r²SCAN+rVV10": 9.5, "HSE06-D3(BJ)": 7.9, "rev-vdW-DF2": 8.6, "RPBE": 5.1}, "spread_in_decades": 1.6}, {"celsius": 400, "log10_per_second": {"r²SCAN+rVV10": 9.9, "HSE06-D3(BJ)": 8.5, "rev-vdW-DF2": 9.1, "RPBE": 6.1}, "spread_in_decades": 1.4}]}]}, "notes": ["HSE06-D3(BJ)'s exact exchange is on VASP's coarser grid (PRECFOCK = Fast). "], "states": {"about": "All of these are r²SCAN+rVV10's, unless a key names another method. An atom's number is its place in the cell, and a bonded neighbour is any atom within about 1.3 times the sum of the covalent radii, which at a saddle can be a mere contact. Energies count from the surface before the step, with any arriving gas far away. An imaginary wavenumber is from DFT's curvature along a direction that the optimiser's model gave, so its size is roughly a lower limit. A slab's gap and edges are those of the whole thin slab at its k-points, surface states and underside included, so they aren't the material's own. Where a molecule has no bound empty level, its LUMO is a state of its box. The dipole is the whole cell's, and is positive where its positive end is on top. Bader's charges are from VASP's smooth valence density, in basins that critic2 found, and in tests lay up to 0.23 e from those of our DFT code (about 6% of Si's, and 10% of H's). ", "in_order": [{"state": "the surface before the step", "is": "a minimum", "lengths_Å": {"O125–Al138": 1.69}, "bonded_neighbours_Å": {"O125": "Al138 1.69, Al111 1.80, Al104 1.89", "Al138": "O129 1.69, O117 1.69, O125 1.69, Al75 3.17"}, "bader_charges_e": {"O125": -1.64, "Al138": 2.45}, "gap_eV": {"r²SCAN+rVV10": 5.36, "HSE06-D3(BJ)": 6.16}, "band_edges_from_the_vacuum_eV": {"r²SCAN+rVV10": {"highest_filled": -6.7, "lowest_empty": -1.34}, "HSE06-D3(BJ)": {"highest_filled": -7.43, "lowest_empty": -1.27}}, "dipole_e_Å": -0.02}, {"state": "the arriving gas", "is": "a molecule of WF₆", "lengths_Å": {"W141–F142": 1.84}, "bonded_neighbours_Å": {"W141": "F142 1.84, F143 1.84, F146 1.84, F145 1.84, F144 1.84, F147 1.84", "F142": "W141 1.84"}, "bader_charges_e": {"W141": 3.44, "F142": -0.57}, "homo_lumo_gap_eV": {"r²SCAN+rVV10": 5.91, "HSE06-D3(BJ)": 7.31}}, {"state": "the path's start", "is": "a minimum", "energy_eV": -2.14, "lengths_Å": {"W141–O125": 1.87, "F142–Al138": 1.75, "W141–F142": 2.2, "O125–Al138": 1.89}, "bonded_neighbours_Å": {"O125": "W141 1.87, Al138 1.89, Al111 2.17", "Al138": "O117 1.69, O129 1.70, O125 1.89, F142 1.75", "W141": "F144 1.84, F146 1.85, F145 1.86, F143 1.86, F147 2.10, F142 2.20, O125 1.87", "F142": "Al138 1.75, W141 2.20"}, "bader_charges_e": {"O125": -1.28, "Al138": 2.49, "W141": 3.35, "F142": -0.78, "sum over the atoms from the gas": -0.51}, "gap_eV": {"r²SCAN+rVV10": 1.92, "HSE06-D3(BJ)": 3.01}, "dipole_e_Å": -0.44, "other_bonds_since_the_reactants": "Al139–F147 formed, and Al104–O125 and Al111–O125 parted"}, {"state": "the saddle", "is": "a saddle", "energy_eV": -2.09, "lengths_Å": {"W141–O125": 1.83, "F142–Al138": 1.7, "W141–F142": 2.54, "O125–Al138": 1.92}, "angles_deg": {"F142–W141–O125": 67, "Al138–O125–W141": 112, "W141–F142–Al138": 92, "O125–Al138–F142": 87}, "bonded_neighbours_Å": {"O125": "W141 1.83, Al138 1.92, Al111 2.40", "Al138": "F142 1.70, O117 1.70, O129 1.71, O125 1.92", "W141": "F144 1.82, F146 1.84, F145 1.87, F143 1.87, F147 2.08, F142 2.54, O125 1.83", "F142": "Al138 1.70, W141 2.54"}, "bader_charges_e": {"O125": -1.21, "Al138": 2.49, "W141": 3.33, "F142": -0.82, "sum over the atoms from the gas": -0.58}, "gap_eV": {"r²SCAN+rVV10": 2.14, "HSE06-D3(BJ)": 3.24}, "dipole_e_Å": -0.53, "other_bonds_since_the_reactants": "Al139–F147 formed, and Al75–Al138, Al104–O125 and Al111–O125 parted"}, {"state": "the path's end", "is": "a minimum", "energy_eV": -2.36, "lengths_Å": {"W141–O125": 1.79, "F142–Al138": 1.66, "W141–F142": 3.6, "O125–Al138": 1.91}, "bonded_neighbours_Å": {"O125": "W141 1.79, Al138 1.91", "Al138": "F142 1.66, O117 1.73, O129 1.73, O125 1.91", "W141": "O125 1.79, F144 1.81, F146 1.85, F145 1.85, F143 1.88, F147 2.05", "F142": "Al138 1.66"}, "bader_charges_e": {"O125": -1.11, "Al138": 2.5, "W141": 3.32, "F142": -0.85, "sum over the atoms from the gas": -0.65}, "gap_eV": {"r²SCAN+rVV10": 2.24, "HSE06-D3(BJ)": 3.39}, "dipole_e_Å": -0.73, "other_bonds_since_the_reactants": "Al139–F147 formed, and Al75–Al138, Al104–O125 and Al111–O125 parted"}]}, "structures": {"about": "Positions in Å of the reacting groups and the atoms that hold them, with the vacuum along +z. The slab is periodic in its plane, so two bonded atoms may be printed a cell apart. The minima and saddles are r²SCAN+rVV10's.", "the path's start": "Al111 8.00 1.56 11.71; O117 11.39 -1.09 12.57; O125 9.27 1.04 13.39; O129 8.59 -1.58 12.64; Al138 9.91 -0.73 13.30; Al139 9.00 4.08 13.07; W141 9.02 1.36 15.22; F142 10.11 -0.53 15.02; F143 8.83 2.21 16.87; F144 8.12 -0.02 16.01; F145 7.29 1.93 14.88; F146 10.81 1.73 15.53; F147 9.17 3.40 14.72", "the saddle": "Al111 7.97 1.57 11.66; O117 11.38 -1.09 12.57; O125 9.27 0.98 13.60; O129 8.60 -1.58 12.64; Al138 9.92 -0.82 13.42; Al139 8.99 4.07 13.07; W141 8.91 1.40 15.34; F142 10.12 -0.82 15.10; F143 8.59 2.41 16.88; F144 8.17 -0.01 16.20; F145 7.15 1.85 14.91; F146 10.67 1.60 15.84; F147 9.14 3.38 14.73", "the path's end": "Al111 7.94 1.58 11.61; O117 11.37 -1.11 12.59; O125 9.62 0.68 14.16; O129 8.62 -1.58 12.62; Al138 9.97 -1.11 13.60; Al139 8.99 4.10 13.06; W141 9.43 1.72 15.60; F142 10.09 -1.79 15.11; F143 9.24 2.72 17.18; F144 9.65 0.31 16.73; F145 7.58 1.70 15.49; F146 11.18 2.30 15.53; F147 9.13 3.56 14.76"}, "notes_on_the_results": {"doubts": ["Off the path, the search met a minimum at -2.18 eV in r²SCAN+rVV10, in which bonds have already changed (Al138–F146 formed, and W141–F146 lengthened by over a fifth). So there may be an easier way, and no value counts from it."]}, "run_times": ["search for the step's paths with the learned potential PET-MAD and D3(BJ) (147 atoms): 7,777 s on 16 vCPUs (AMD EPYC).", "first guesses at the step's saddles with the learned potential PET-MAD and D3(BJ) (147 atoms): 549 s on 16 vCPUs (AMD EPYC).", "searches for saddles and their ends with a learned potential, and not DFT, 3 runs (147 atoms): 21 to 303 s each on one shared H100.", "turning groups about their bonds, with no energies: 3 s on 4 vCPUs (AMD EPYC).", "relaxations with a learned potential, and not DFT, 2 runs (147 atoms): 37 to 62 s each on one shared H100.", "checks of the proposed structures with the learned potential PET-MAD and D3(BJ), 2 runs (147 atoms): 19 to 663 s each on 8 vCPUs (AMD EPYC 9755, Intel Xeon).", "r²SCAN+rVV10 relaxation in VASP, with the learned potential PET-MAD choosing the steps, 5 runs (140 to 147 atoms): 383 to 3,424 s each on 32 vCPUs (AMD EPYC, Intel Xeon).", "r²SCAN+rVV10 single point in VASP, after a rough start in RPBE, 12 runs (140 to 147 atoms): 293 to 836 s each on 32 vCPUs (AMD EPYC, Intel Xeon).", "r²SCAN+rVV10 relaxation of a molecule in VASP, with the learned potential PET-MAD choosing the steps (7 atoms): 1,359 s on 8 vCPUs (AMD EPYC).", "r²SCAN+rVV10 single point of a molecule in VASP, after a rough start in RPBE (7 atoms): 162 s on 8 vCPUs (AMD EPYC).", "r²SCAN+rVV10 search for saddles and their ends in VASP, with the learned potential PET-MAD choosing the steps (147 atoms): 59,067 s on 32 vCPUs (AMD EPYC).", "search for the lowest product with the learned potential PET-MAD and D3(BJ) (147 atoms): 695 s on 16 vCPUs (AMD EPYC 9755).", "r²SCAN+rVV10 relaxation in VASP, by a preconditioned L-BFGS, 4 runs (147 atoms): 2,017 to 5,042 s each on 32 vCPUs (AMD EPYC, Intel Xeon).", "rev-vdW-DF2 single point in VASP, after a rough start in RPBE, 6 runs (140 to 147 atoms): 230 to 388 s each on 16 vCPUs (AMD EPYC, Intel Xeon).", "RPBE single point in VASP, after a rough start in RPBE, 6 runs (140 to 147 atoms): 179 to 359 s each on 16 vCPUs (AMD EPYC, Intel Xeon).", "HSE06-D3(BJ) single point in VASP, after a rough start in RPBE, 6 runs (140 to 147 atoms): 655 to 1,494 s each on 32 vCPUs (AMD EPYC, Intel Xeon).", "rev-vdW-DF2 single point of a molecule in VASP, after a rough start in RPBE (7 atoms): 128 s on 8 vCPUs (AMD EPYC).", "RPBE single point of a molecule in VASP, after a rough start in RPBE (7 atoms): 72 s on 8 vCPUs (AMD EPYC).", "HSE06-D3(BJ) single point of a molecule in VASP, after a rough start in RPBE (7 atoms): 55 s on 8 vCPUs (AMD EPYC).", "r²SCAN+rVV10 force constants by finite differences in VASP, 5 runs (140 to 147 atoms): 5,533 to 15,730 s each on 32 vCPUs (AMD EPYC, Intel Xeon).", "r²SCAN+rVV10 force constants by finite differences in VASP (7 atoms): 1,571 s on 8 vCPUs (AMD EPYC)."]}